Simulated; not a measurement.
{"formula": "Rb2PdF5", "space_group": "P4/mmm", "property": "refractive index and optical absorption", "method": {"name": "r²SCAN by independent particles, moved to HSE06's gap, without excitons, local fields, phonons or spin–orbit coupling", "program": "dft", "known_error": "We have no test on magnets, and in our tests on 54 other crystals with direct gaps over 1.2 eV, it missed the refractive index measured below the gap by 3% on average."}, "notes": ["The onsets share the error of HSE06's gap. In our one test on a magnet of a 4d or 5d metal HSE06's gap was about 2 eV wider than the measured one, and in 44 magnetic insulators of 3d metals it missed by 0.7 eV on average.", "The remaining notes are on the crystal's structure and ground state.", "r²SCAN can choose the wrong magnetic order, or give one to a crystal that really has none."], "caution": "Some of these results are doubtful; see the notes after them.", "values": {"refractive_index_at_long_wavelengths": 1.76, "electronic_permittivity": 3.21, "refractive_index_at_589_nm": 1.94, "refractive_index_at_589_nm_by_polarisation": {"across c": 1.56, "along c": 2.71}, "birefringence_at_long_wavelengths": 0.671, "birefringence_at_589_nm": 1.154, "abbe_number": 3.6, "onset_of_direct_absorption_at_1_per_μm_eV": 2.99, "onset_above_band_gap_eV": 0.03, "onset_of_direct_absorption_at_10_per_μm_eV": 2.99, "direct_absorption_at_589_nm_per_μm": 0, "efficiency_of_an_ideal_solar_cell_0.5_μm_thick_by_direct_absorption_percent": 4.6}, "structure": {"cell": {"a": 6.042, "c": 4.233}, "sites": [["Rb", "2e", 0, 0.5, 0.5], ["Pd", "1a", 0, 0, 0], ["F", "1b", 0, 0, 0.5], ["F", "4j", 0.2294, 0.2294, 0]], "relaxed_in": "r²SCAN", "starting_structure": "a calculated one from the Alexandria database"}, "ground_state": {"method": "r²SCAN", "program": "dft", "energy_above_hull_meV_per_atom": 2, "magnetic_order": "antiferromagnetic"}, "notes_on_the_results": {"notes": ["Every transition is moved up by 1.81 eV, which makes the least direct gap 2.99 eV, as in HSE06. The band gap in HSE06 is 2.97 eV, and without phonons nothing is absorbed between the two.", "The transition across r²SCAN's least direct gap is allowed: its Kane energy 2|p|²/m is 2.15 eV, as a mean over polarisations (0.01 across c and 6.4 along c).", "Some polarisation reaches 1 per μm at 2.99 eV, and each has done so by 6.20 eV. But they don't all reach it at once until 6.80 eV. By axis, it is first reached at 6.20 eV across c and 2.99 eV along c.", "Up to 10 eV, the mean ε₂, smoothed by 0.1 eV, has 5 peaks, of which the lowest in energy and the most prominent are 12 at 3.1 eV, 2.2 at 6.9 eV, 3.8 at 7.5 eV and 3.6 at 7.9 eV.", "The mean indices, the absorption, its onsets and the efficiency are from n and k averaged over the three principal polarisations, whose permittivities are the eigenvalues of the complex tensor. The electronic permittivity is the mean of those eigenvalues in the static limit, and so needn't be the mean index squared.", "Sunlight (AM1.5G) offers 2.0 mA/cm² above the band gap of 2.97 eV, of which a film 500 nm thick on a mirror, with no reflection at its front, absorbs 1.9. With only the radiative loss of a perfect absorber with that gap, a film's efficiency would be 4.6%. That is as uncertain as the absorption near the edge.", "At photon energies where a polarisation has a negative ε₁ and an ε₂ under 0.05, it reflects light and hardly absorbs it, so its k counts as zero in the absorption, the onsets and the efficiency.", "The shift exceeds the gap that it corrects, so the strength of the absorption near the edge is uncertain. Where that absorption is strong, the index is uncertain too, even at long wavelengths. In a magnet one shift for all transitions is crude, and those within an ion's own shell, which colour many such crystals, are missing.", "The remaining notes are on the crystal's structure and ground state.", "Without a U, the gap in r²SCAN of a compound with moments on an open d shell can be several times too narrow."]}, "run_times": {"this_property": ["HSE06 single point with band energies (16 atoms, 3×3×3 k-mesh, bands at 6 k-points, spin-polarised): 46 s on 16 vCPUs (Intel Xeon).", "r²SCAN single point with independent-particle optics (16 atoms, 5×5×5 k-mesh, 142 bands, k·p interpolation between the k-points, spin-polarised): 2.5 min on 4 vCPUs (Intel Xeon).", "r²SCAN single point with independent-particle optics (16 atoms, 5×5×5 k-mesh, 1 k-point for the optics, 33 empty bands, spin-polarised): 48 s on 4 vCPUs (Intel Xeon).", "Together these used 26 vCPU-minutes."]}}